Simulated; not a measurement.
{"formula": "Rb2AgCuF8", "space_group": "Immm", "property": "effective masses", "method": {"name": "r²SCAN without spin–orbit coupling or phonons, as the bare bands' conductivity masses, averaged over each edge's carriers at 300 K", "program": "The DFT code and BoltzTraP2 26.3.1"}, "notes": ["A carrier's mass is the harmonic mean over directions.", "The distance to the next band is the least at one k-point, among the states within 0.1 eV of the edge.", "A density-of-states mass gives the effective density of states at 300 K, and can lie under the conductivity mass where a band isn't parabolic.", "Values are capped at 50 mₑ. A heavier mass is only rough, and the interpolation's noise can make it far too light.", "Coordinates of k are in the reciprocal axes of the conventional cell.", "The remaining notes are on the crystal's structure and ground state.", "In our tests on oxides and fluorides of Cu or Ag that is beyond divalent, the gap in r²SCAN was typically 45 to 65% narrower than HSE06's, which may itself be too wide."], "caution": "Some of these results are doubtful; see the notes after them.", "values": {"electron_mass_mₑ": "over 50", "electron_masses_by_direction_mₑ": {"along b": "over 50", "along c": "over 50", "along a": "over 50"}, "electron_density_of_states_mass_mₑ": 39, "effective_density_of_conduction_states_at_300_K_per_cm3": 6.2e+21, "conduction_bottom_at": "zone-boundary point k = (0, 0.5, 0.5)", "distance_to_the_next_conduction_band_eV": 0.08, "hole_mass_mₑ": 4.6, "hole_masses_by_direction_mₑ": {"along a": 2.9, "along b": 3.2, "along c": "over 50"}, "hole_density_of_states_mass_mₑ": 7.6, "effective_density_of_valence_states_at_300_K_per_cm3": 5.3e+20, "valence_top_at": "zone-boundary point k = (0.5, 0.5, 0.5)", "distance_to_the_next_valence_band_eV": 0.08}, "structure": {"cell": {"a": 5.077, "b": 6.224, "c": 11.987}, "sites": [["Rb", "4i", 0, 0, 0.2823], ["Ag", "2b", 0, 0.5, 0.5], ["Cu", "2d", 0.5, 0, 0.5], ["F", "4h", 0, 0.1934, 0.5], ["F", "4j", 0.5, 0, 0.1607], ["F", "8l", 0, 0.3025, 0.1049]], "relaxed_in": "r²SCAN", "starting_structure": "a calculated one, made by putting other elements into a structure from the Materials Project or the Crystallography Open Database and relaxing it with the learned potential PET-OMat"}, "ground_state": {"method": "r²SCAN", "program": "dft", "energy_above_hull_meV_per_atom": 33, "magnetic_order": "none"}, "notes_on_the_results": {"notes": ["The conduction band comes within 0.02 eV of its bottom at the zone-boundary point k = (0.5, 0.5, 0.5) too.", "Electrons, whose edge lies at the zone-boundary point k = (0, 0.5, 0.5): 68 mₑ along b, 440 along c and 1200 along a, with a harmonic mean of 170. Their band comes within 0.02 eV of that edge at the zone-boundary point k = (0.5, 0.5, 0.5), where the gap counts as direct. Their density-of-states mass, with all bands and valleys, is 39.4 mₑ. At the edge's own wavevector, the next band lies 0.59 eV higher. Among the states within 0.1 eV of the edge, that vertical distance falls to about 0.08 eV.", "Holes, whose edge lies at the zone-boundary point k = (0.5, 0.5, 0.5): 2.91 mₑ along a, 3.18 along b and over 3800 along c, with a harmonic mean of 4.56. Their density-of-states mass, with all bands and valleys, is 7.64 mₑ. At the edge's own wavevector, the next band lies 0.16 eV lower. Among the states within 0.1 eV of the edge, that vertical distance falls to about 0.08 eV.", "HSE06 puts the conduction bottom at zone-boundary point k = (0, 0, 1), so the electrons' masses may differ from these.", "HSE06 puts the valence top at zone-boundary point k = (0, 0, 1), so the holes' masses may differ from these.", "The gap of these bands, 1.95 eV, is well under HSE06's with spin–orbit coupling, 3.83, but HSE06 can overstate the gaps of such compounds, so either may be the nearer."], "on_the_method": {"known_error": "We have no test on bands as narrow as its electrons' and holes', whose masses depend strongly on the functional, and whose real carriers often hop as small polarons."}}, "run_times": {"this_property": ["r²SCAN single point with band energies (12 atoms, 48 k-points, bands at 54 k-points): 18 s on 4 vCPUs (AMD EPYC).", "r²SCAN single point with band energies, 4 runs (12 atoms, 48 k-points): from 13 s (bands at 250 k-points) to 25 s (bands at 320 k-points) on 16 vCPUs, summing to 69 s.", "BoltzTraP2, band interpolation and Boltzmann transport (12 atoms, 7 bands, 524 irreducible k-points): 6 s on 4 vCPUs (AMD EPYC).", "Together these used 20 vCPU-minutes."]}}